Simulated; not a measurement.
{"reaction": "Ge(dmamp)2 + HF → GeF(dmamp) + Hdmamp", "what": "Exchange of dmamp in bis(1-dimethylamino-2-methyl-2-propoxo)germanium with HF, in the gas", "ligands": {"dmamp": "1-dimethylamino-2-methyl-2-propoxo"}, "about": "Each species is calculated as one uncharged molecule in vacuum, in its lowest form found, whatever its form in a real solid, liquid or vapour. Molecules are chosen to fill series, and some have never been made.", "series": ["Exchange of dmamp in M(dmamp)2 with HF, in the gas", "Exchange of dmamp in Ge(dmamp)2 with a co-reactant, in the gas"], "method": {"program": "The DFT code, in Gaussian basis sets, with all electrons and scalar relativity (X2C).", "structures": "Shapes, conformers and spins were searched with the learned potential OrbMol-v2. The lowest few of each spin were then relaxed in PBE0-D3(BJ), which also gave the harmonic vibrations. That used x2c-TZVPPall on C and H, and the energies' basis on other atoms.", "energies": "Single points on those structures, each with a search for lower electronic states, in x2c-TZVPPall (quadruple zeta from K on) with added diffuse functions, and with no counterpoise correction. Open shells are unrestricted, and so is a singlet where that lowers it. Each species has the spin that is lowest in ωB97M-V, which is the main method. ωB97M(2) is a double hybrid.", "thermal_terms": "An ideal gas at 1 bar, of rigid rotors with PBE0-D3(BJ)'s unscaled harmonic vibrations. The entropy of modes under about 100 cm⁻¹ is damped by Grimme's formula. Only one conformer counts, so entropies and free energies of floppy molecules are rough. All the methods share these terms, and the spin–orbit shift.", "charges_and_bond_orders": "Intrinsic charges and spin populations come from the DFT code's own form of intrinsic atomic orbitals, and bond orders are Wiberg–Mayer indices in similar orbitals.", "spin_orbit_coupling": "Only degenerate radicals' first-order lowering is counted, from their PBE0 orbitals, or for a free atom from the DFT code's built-in PBE atom."}, "check_against_measurements": "This reaction counts as unchecked, as the check had too few cases like it. On 30 measured exchange enthalpies (nearly all the mean, per ligand, of replacing all of a centre's halides, methyls or hydrides with HF or water), ωB97M-V is off by a mean of 5 kJ/mol (11%), and passes the marks that were set beforehand.", "check_of_the_search": "Of 139 random reactions that were searched again, with 2.5 times the effort and other random starts, 0 of 263 species and 2 of 32 saddles came out over 4 kJ/mol lower. The largest fall in a barrier was 41 kJ/mol (13%). The reaction enthalpies moved by a mean of 0.1 kJ/mol (0.04%). That leaves out 1 whose repeat hadn't ended.", "products_less_reactants": {"enthalpy_at_298_K_kJ_per_mol": {"ωB97M-V": -33.2, "PBE0-D3(BJ)": -32.3, "r²SCAN-D4": -36.2, "ωB97M(2)": -31.5}, "agreement": "The 4 values agree on its sign. They span 5 kJ/mol, or 14% of ωB97M-V's.", "its_parts_kJ_per_mol": {"ωB97M-V electronic energy": -37.0, "spin–orbit shift": 0.0, "PBE0-D3(BJ) zero-point energy": 8.5, "heating to 298 K": -4.6}, "PBE0-D3(BJ)_entropy_at_298_K_J_per_mol_K": 61, "ωB97M-V_Gibbs_energy_at_1_bar_kJ_per_mol": {"298 K": -51, "500 K": -65, "700 K": -78}, "D3(BJ)_dispersion's_part_of_PBE0's_value_kJ_per_mol": 24.5}, "barrier": {"path": "One step, in the reactant's spin, in which one molecule of the co-reactant binds to the centre, and passes a hydrogen to the leaving ligand's donor atom. No other mechanism was searched, and one may be faster. Any complex of the two reactants isn't calculated here. Where a Lewis acid meets a base such as NH3 or H2O, the barrier from their complex can be higher by 100 kJ/mol or more.", "search": "It's the lowest found in 24 tries with the learned potential OrbMol-v2, refined in PBE0-D3(BJ). Only the potential's own saddle, which lies close by, was followed downhill to both sides.", "check_against_measurements": "This kind of step is unchecked, as the check had no such case. A check on 9 measured activation energies (of β-hydride elimination from alkyls of B, Al and Ga, and of the decay of SiH4, Si2H6 and GeH4) missed its marks, as only 5 gave a saddle in PBE0. With ωB97M-V added for such saddles, 9 of the same cases give one, and ωB97M-V is off by a mean of 10 kJ/mol (6.3%), and most on Si2H6, whose saddle lies under its products. Its changes between like molecules are 83% off, and too few are clear for a verdict.", "notes": ["The saddle lies below the separate reactants, which first bind to each other."], "from_the_separate_reactants_to_the_saddle_without_tunnelling": {"enthalpy_at_298_K_kJ_per_mol": {"ωB97M-V": -2.7, "PBE0-D3(BJ)": -4.1, "r²SCAN-D4": -10.7, "ωB97M(2)": 5.2}, "agreement": "The 4 values disagree on its sign. They span 16 kJ/mol.", "its_parts_kJ_per_mol": {"ωB97M-V electronic energy": 1.1, "spin–orbit shift": 0.0, "PBE0-D3(BJ) zero-point energy": 1.4, "heating to 298 K": -5.2}, "PBE0-D3(BJ)_entropy_at_298_K_J_per_mol_K": -148, "ωB97M-V_Gibbs_energy_at_1_bar_kJ_per_mol": {"298 K": 41, "500 K": 72, "700 K": 104}, "D3(BJ)_dispersion's_part_of_PBE0's_value_kJ_per_mol": -4.9}, "saddle_in_PBE0-D3(BJ)": {"imaginary_wavenumber_cm⁻¹": 330, "breaking": [{"bond": "F–H", "length_Å": 1.194, "order": 0.33}, {"bond": "Ge–O", "length_Å": 2.084, "order": 0.43}], "forming": [{"bond": "O–H", "length_Å": 1.14, "order": 0.48}, {"bond": "Ge–F", "length_Å": 2.34, "order": 0.21}], "moving_hydrogen's_intrinsic_charge_e": 0.41, "centre's_intrinsic_charge_e": 0.76, "atoms_Å": "Ge 0.000 0.000 0.000; O -0.011 -1.528 -1.004; C 1.033 -2.009 -1.822; C 0.389 -2.831 -2.932; C 1.960 -2.909 -1.010; C 1.754 -0.826 -2.487; N 2.110 0.237 -1.567; C 1.980 1.549 -2.164; C 3.418 0.084 -0.960; H -0.161 -3.667 -2.499; H 1.143 -3.234 -3.613; H -0.308 -2.219 -3.507; H 2.269 -2.418 -0.089; H 1.428 -3.823 -0.737; H 2.840 -3.195 -1.590; H 1.055 -0.408 -3.215; H 2.629 -1.185 -3.051; H 2.677 1.699 -3.004; H 2.183 2.313 -1.412; H 0.962 1.697 -2.528; H 3.554 0.849 -0.196; H 3.504 -0.879 -0.471; H 4.220 0.183 -1.709; O -0.497 -0.900 1.812; C -1.432 -1.958 1.908; C -0.721 -3.302 1.861; C -2.170 -1.818 3.234; C -2.394 -1.852 0.698; N -2.382 -0.540 0.063; C -2.965 -0.606 -1.265; C -3.017 0.495 0.860; H -0.051 -3.406 2.716; H -0.138 -3.381 0.944; H -1.444 -4.121 1.892; H -2.890 -2.629 3.360; H -2.706 -0.872 3.298; H -1.456 -1.860 4.057; H -2.072 -2.560 -0.064; H -3.415 -2.123 1.006; H -4.024 -0.899 -1.235; H -2.894 0.374 -1.741; H -2.407 -1.326 -1.862; H -2.471 0.633 1.790; H -4.064 0.249 1.086; H -2.992 1.436 0.310; F 1.709 -0.807 1.379; H 0.632 -1.058 1.831"}}, "rates": {"method": "Transition-state theory for this one path, with no tunnelling or recrossing, for a free precursor molecule in 100 Pa of the co-reactant. It's capped where the step or its reverse would outrun the collisions of hard spheres 5 Å across. Where the two bind by over about 90 kJ/mol, most of the precursor can be held as their complex, and reacts more slowly than this. It's the forward rate alone, in the high-pressure limit, so a small molecule at a reactor's pressure can be far slower, and a surface far faster. The rates aren't checked against measurements, and an error of 10 kJ/mol changes one 8-fold at 300 °C. The methods share their entropies, whose error can be tenfold too, and isn't in the spread.", "200 °C": {"log10_of_the_rate_per_s": {"ωB97M-V": 2.5, "PBE0-D3(BJ)": 2.6, "r²SCAN-D4": 3.3, "ωB97M(2)": 1.6}, "spread_across_methods_in_powers_of_ten": 1.8, "in_ωB97M-V": {"set_by": "the saddle", "ΔH_kJ_per_mol": -4, "log10_of_the_prefactor_of_exp(−ΔH/RT)_per_s": 2.0}}, "300 °C": {"log10_of_the_rate_per_s": {"ωB97M-V": 2.4, "PBE0-D3(BJ)": 2.6, "r²SCAN-D4": 3.2, "ωB97M(2)": 1.7}, "spread_across_methods_in_powers_of_ten": 1.5, "in_ωB97M-V": {"set_by": "the saddle", "ΔH_kJ_per_mol": -4, "log10_of_the_prefactor_of_exp(−ΔH/RT)_per_s": 2.0}}, "400 °C": {"log10_of_the_rate_per_s": {"ωB97M-V": 2.4, "PBE0-D3(BJ)": 2.5, "r²SCAN-D4": 3.0, "ωB97M(2)": 1.8}, "spread_across_methods_in_powers_of_ten": 1.2, "in_ωB97M-V": {"set_by": "the saddle", "ΔH_kJ_per_mol": -5, "log10_of_the_prefactor_of_exp(−ΔH/RT)_per_s": 2.1}}}, "species": [{"species": "Ge(dmamp)2", "name": "bis(1-dimethylamino-2-methyl-2-propoxo)germanium", "formula": "C12H28GeN2O2", "spin": "singlet", "spins_tried": ["singlet", "triplet"], "starts_relaxed": {"by the learned potential": 46, "by DFT, until clearly higher": 5}, "in_PBE0-D3(BJ)": {"bonds_to_the_centre": [{"ligand": "dmamp", "count": 1, "binds": "by 2 of its 2 possible donor atoms", "distances_Å": {"Ge–O": 1.848, "Ge–N": 2.32}, "sum_of_those_bonds'_orders": 1.07, "ligand's_intrinsic_charge_e": -0.3}, {"ligand": "dmamp", "count": 1, "binds": "by 1 of its 2 possible donor atoms", "distances_Å": {"Ge–O": 1.872, "Ge–N": 2.536}, "sum_of_those_bonds'_orders": 0.93, "relaxed_force_constant_N_per_m": 214, "ligand's_intrinsic_charge_e": -0.36}], "angles_degrees": {"N–Ge–O": [77, 82], "O–Ge–O": [99]}, "centre's_charge_e": {"intrinsic": 0.65, "Bader": 1.25}, "dipole_moment_D": 0.88, "highest_filled_level_eV": -5.43, "orbital_gap_eV": 5.22, "zero_point_energy_kJ_per_mol": 1052.4, "entropy_at_298_K_J_per_mol_K": 616, "strongest_harmonic_infrared_bands_[cm⁻¹,km/mol]": [[968, 112], [2983, 158], [3000, 175], [3011, 140], [3126, 110]], "atoms_Å": "Ge 0.000 0.000 0.000; O -0.607 -0.677 1.609; C -1.862 -0.334 2.132; C -2.863 -1.456 1.864; C -1.718 -0.155 3.641; C -2.392 0.956 1.450; N -1.326 1.722 0.812; C -0.503 2.455 1.762; C -1.843 2.603 -0.222; H -2.928 -1.633 0.791; H -3.858 -1.201 2.240; H -2.537 -2.372 2.360; H -1.317 -1.073 4.074; H -1.036 0.658 3.888; H -2.684 0.054 4.107; H -2.937 1.581 2.171; H -3.080 0.674 0.654; H -1.104 3.163 2.347; H -0.009 1.758 2.435; H 0.265 3.007 1.219; H -2.375 2.005 -0.959; H -1.010 3.107 -0.715; H -2.515 3.365 0.194; O -1.513 -0.331 -1.051; C -1.416 -1.228 -2.119; C -2.824 -1.508 -2.628; C -0.594 -0.616 -3.255; C -0.836 -2.557 -1.597; N 0.364 -2.381 -0.791; C 1.595 -2.486 -1.552; C 0.403 -3.286 0.344; H -3.278 -0.580 -2.979; H -3.444 -1.908 -1.823; H -2.819 -2.223 -3.454; H -1.126 0.252 -3.649; H 0.375 -0.264 -2.899; H -0.434 -1.323 -4.072; H -0.662 -3.261 -2.423; H -1.600 -2.994 -0.953; H 1.581 -1.814 -2.406; H 2.439 -2.211 -0.918; H 1.754 -3.511 -1.921; H 0.446 -4.338 0.024; H 1.286 -3.071 0.948; H -0.471 -3.125 0.970"}}, {"species": "HF", "name": "hydrogen fluoride", "formula": "HF", "smiles": "F", "spin": "singlet"}, {"species": "GeF(dmamp)", "name": "(1-dimethylamino-2-methyl-2-propoxo)fluorogermanium", "formula": "C6H14FGeNO", "spin": "singlet", "spins_tried": ["singlet", "triplet"], "starts_relaxed": {"by the learned potential": 30, "by DFT, until clearly higher": 3}, "in_PBE0-D3(BJ)": {"bonds_to_the_centre": [{"ligand": "F", "count": 1, "distances_Å": {"Ge–F": 1.807}, "bond_order": 0.61, "relaxed_force_constant_N_per_m": 273, "ligand's_intrinsic_charge_e": -0.6}, {"ligand": "dmamp", "count": 1, "binds": "by 2 of its 2 possible donor atoms", "distances_Å": {"Ge–O": 1.817, "Ge–N": 2.189}, "sum_of_those_bonds'_orders": 1.24, "ligand's_intrinsic_charge_e": -0.2}], "angles_degrees": {"F–Ge–N": [86], "F–Ge–O": [99], "N–Ge–O": [80]}, "centre's_charge_e": {"intrinsic": 0.8, "Bader": 1.31}, "dipole_moment_D": 4.84, "highest_filled_level_eV": -6.74, "orbital_gap_eV": 6.36, "zero_point_energy_kJ_per_mol": 533.8, "entropy_at_298_K_J_per_mol_K": 448, "strongest_harmonic_infrared_bands_[cm⁻¹,km/mol]": [[565, 67], [662, 51], [1010, 58], [1189, 64], [3040, 75]], "atoms_Å": "Ge 0.000 0.000 0.000; F 1.629 0.487 0.612; O 0.442 -0.403 -1.716; C 1.147 0.539 -2.490; C 2.625 0.170 -2.534; C 0.578 0.517 -3.904; C 1.011 1.942 -1.835; N -0.108 2.000 -0.884; C -1.405 2.125 -1.545; C 0.082 3.067 0.095; H 3.022 0.115 -1.520; H 3.200 0.906 -3.103; H 2.745 -0.804 -3.011; H -0.473 0.806 -3.924; H 1.133 1.191 -4.560; H 0.655 -0.495 -4.303; H 0.892 2.723 -2.595; H 1.911 2.155 -1.262; H -2.191 2.162 -0.791; H -1.447 3.036 -2.151; H -1.574 1.259 -2.182; H -0.745 3.057 0.806; H 1.013 2.893 0.632; H 0.115 4.048 -0.392"}}, {"species": "Hdmamp", "name": "1-dimethylamino-2-methyl-2-propanol", "formula": "C6H15NO", "smiles": "CN(C)CC(C)(C)O", "spin": "singlet"}], "run_times": ["search over shapes, conformers and spins, with the learned potential OrbMol-v2, 4 runs (2 to 45 atoms): 10 to 649 s each on 4 vCPUs (AMD EPYC).", "PBE0-D3(BJ) relaxations and vibrations, in the DFT code (45 atoms): 1,507 s on 16 vCPUs (AMD EPYC).", "single points in four functionals, with PBE0's charges and bond orders, in the DFT code, 2 runs (45 to 47 atoms): 431 to 459 s each on 16 vCPUs (AMD EPYC).", "PBE0-D3(BJ) relaxations and vibrations, in the DFT code (2 atoms): 4 s on 4 vCPUs (AMD EPYC).", "single points in four functionals, with PBE0's charges and bond orders, in the DFT code (2 atoms): 9 s on 4 vCPUs (AMD EPYC).", "PBE0-D3(BJ) relaxations and vibrations, in the DFT code, 2 runs (23 to 24 atoms): 56 to 421 s each on 8 vCPUs (AMD EPYC).", "single points in four functionals, with PBE0's charges and bond orders, in the DFT code, 2 runs (23 to 24 atoms): 85 to 176 s each on 8 vCPUs (AMD EPYC).", "search for the saddle point, with the learned potential OrbMol-v2 (47 atoms): 1,941 s on 4 vCPUs (AMD EPYC).", "PBE0-D3(BJ) saddle search and vibrations, in the DFT code (47 atoms): 671 s on 16 vCPUs (AMD EPYC)."]}